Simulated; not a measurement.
{"formula": "ZnSiP2", "space_group": "I-42d", "property": "point defect", "of": {"defect": "Al on Si's site"}, "method": {"name": "HSE06 supercell at one k-point, with the atoms held where r²SCAN left them after a search in PBEsol, and corrected for its size", "program": "VASP 6.6.1, with our DFT code for the band gap and the permittivities, and pydefect 0.10.1 for the correction", "known_error": "Only two deep acceptors' levels were checked, which were 0.06 and 0.13 eV deeper than measured."}, "notes": ["Charges from +1 to −1 were calculated, in a supercell of 48 atoms whose images lie 10.0 Å apart. There, at one mean-value k-point, away from Γ, VASP relaxed six defect structures with PBEsol, and then, with r²SCAN, the best at each charge that the defect held. A relaxation stops, often at its first step in the second functional, once it is predicted to gain under 4 meV more in the first or 8 meV in the second, and that gain is counted. One that runs out of steps may have up to 50 meV left. The size correction (after Kumagai and Oba) uses a static permittivity of 11.2 to 11.3 by axis.", "Only the nearest neighbours are listed, so longer bonds may be left out.", "The remaining notes are on the crystal's structure and ground state.", "The gap in r²SCAN is typically 20 to 30% too narrow, by our tests."], "caution": "Some of these results are doubtful; see the notes after them.", "values": {"host_band_gap_eV": 1.99, "stable_charges": [0, -1], "transition_levels": [{"charges": "0/-1", "above_valence_band_eV": null, "below_conduction_band_eV": null}]}, "structure": {"cell": {"a": 5.378, "c": 10.466}, "sites": [["Zn", "4a", 0, 0, 0], ["Si", "4b", 0, 0, 0.5], ["P", "8d", 0.2668, 0.25, 0.125]], "relaxed_in": "r²SCAN", "starting_structure": "a calculated one from the Open Quantum Materials Database"}, "ground_state": {"method": "r²SCAN", "program": "our DFT code", "energy_above_hull_meV_per_atom": 0, "magnetic_order": "none"}, "notes_on_the_results": {"notes": ["VASP then ran HSE06 on two of the defect's structures and on the perfect cell, with the atoms held. Those are the states that were stable in r²SCAN or might become so, and the hybrid hasn't tested any other charge. The valence-band top is the perfect cell's highest level, moved by r²SCAN's step from its k-point to the true top, and the gap of 2.0 eV is HSE06's by our DFT code.", "A carrier is widely spread in the hybrid. In so small a cell its exchange with itself and the size correction then make its level too deep, so that isn't settled. In our tests such acceptors came out 0.15 to 0.35 eV deeper than measured.", "As the Fermi level rises through the gap, the defect's charge goes from 0 to −1. (0/−1) isn't settled, and came out 0.16 eV above the valence-band top and 1.83 eV below the conduction-band bottom. No positive state was found to be stable in the gap.", "Counting from the valence-band top, the study from r²SCAN's energies, in the same gap, has (0/−1) shallow, about 0.045 eV from the valence-band top by a hydrogen-like model.", "At a charge of −1, it has 4 P at 2.33 Å, where Si had 4 P at 2.26 Å. At a charge of 0, with one unpaired electron and 44% of the atoms' spin on seven P, it has 4 P at 2.32 to 2.35 Å, where Si had 4 P at 2.26 Å.", "At a charge of 0 a carrier has a wide orbital, which in so small a cell gains up to 0.14 eV too much by exchange with itself, so it may be bound that much less."]}, "run_times": {"this_property": ["Our DFT code, r²SCAN single point (8 atoms, 75 k-points): 4 s on 4 vCPUs (AMD EPYC).", "Our DFT code, HSE06 single point with band energies (8 atoms, 75 k-points, bands at 2 k-points): 25 s on 16 vCPUs (AMD EPYC).", "Our DFT code, r²SCAN single point with band energies (8 atoms, 147 k-points, bands at 4 k-points): 4 s on 4 vCPUs (AMD EPYC).", "Our DFT code, r²SCAN DFPT Γ-point phonons, permittivity and Born charges with their ground state (8 atoms, 5×5×5 k-mesh, further k-points of its own for the field's response): 18 s on 16 vCPUs (AMD EPYC).", "pydefect, finite-size charge corrections, 6 runs: 2 to 3 s each on 4 vCPUs (AMD EPYC), summing to 15 s.", "Its runs, timed or not, include those on the perfect crystal, and the semilocal search for the defect's structures."]}}